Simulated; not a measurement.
{"fragment": "SiH3", "formula": "SiH3", "covered_by": "(CH3)3CN*, 5 in the cell, or 2.9 a nm²", "face": "Mo(110)", "about": "Part of a network of reactions for the thermal atomic layer deposition of Mo on itself. The slab was cut from the crystal at rev-vdW-DF2's lattice (a = 3.149 Å), and is 6.7 Å thick, with its lowest 50% of atoms held. In rev-vdW-DF2's tests of this slab with Cl, CO and an adatom, a finer k-mesh than the energies' moved an energy of adsorption by up to 0.03 eV (1.5%), a wider cell (where the site was the same) by 0.02 eV (0.8%), and more held layers by 0.02 eV (0.9%), where the percentages are of those energies' mean size. ", "method": "Plane-wave PAW DFT in our DFT code. rev-vdW-DF2 made the structures and vibrations, from starts that learned potentials proposed, and r²SCAN+rVV10, optB88-vdW and RPBE are single points on those structures. optB88-vdW is close kin to rev-vdW-DF2, so their agreement shows little. RPBE has no dispersion, so it binds large fragments too weakly, to the slab and to each other. A star marks what is adsorbed. Energies are electronic, with no zero-point energy unless they say so. PET-MAD ran with D3 dispersion. The slab is Mo100, with its lowest 50 atoms held, in a cell of 1.75 nm² by 25 Å, with a dipole correction. Its k-mesh is 2×2 shifted for structures and 3×3 for energies, which are extrapolated from a Gaussian smearing of 0.2 eV. Each energy had a search for lower electronic states. rev-vdW-DF2's also tested for a magnet, and the other methods have spin only where it found one. In a bond or a structure the slab's atoms are marked (s) and the layer's (l), and z is from the slab's highest atom under the layer alone. Atoms count as bonded within 1.22 times the sum of their covalent radii plus 0.1 Å, and hollows of different stacking aren't told apart. Wavenumbers are with the slab held still, so by the reduced mass the stretch of a bond to one of its atoms is too low, by up to about half where that atom is much the lighter. The layer is held still too, so the stretch of a heavy atom's bond to one of its light atoms can be several times too low. The layer's copies are spectators, and whatever the equation names is added to them. Every structure has that same count, which stay whole on the slab but are arranged anew, and its energy is taken against the layer alone, as its own search arranged it, which needn't be the lowest way. What is added can squeeze the spectators into the rest of a small cell, which can cost more than on a wide face at this coverage. Only a metal atom that is added, bare or in a complex, may bond to spectators, and not if one of its ligands is their like. Any other bond to one counts as another species, and so as another step. Whether such a layer would form, or last at a process's temperature, isn't tested here.", "the_layer_alone_in_rev-vdW-DF2": {"copies_by_their_bonds": {"N to 3 Mo": 5}}, "known_errors": ["Against 9 binding energies of H, O and small molecules on Ru, Rh and Ir, derived from measurements, the mean absolute error was 0.33 eV (29% of the mean size) in rev-vdW-DF2, 0.49 (43%) in r²SCAN+rVV10, 0.33 (29%) in optB88-vdW and 0.29 (25%) in RPBE. In rev-vdW-DF2, all of them were too strong. RPBE's error is mostly that of NH₃ and two alkanes, which it binds too weakly or not at all. In rev-vdW-DF2, 7 differences between them of over 0.2 eV (0.61 on average) were 25% off, and 100% had the right sign. So rev-vdW-DF2 missed our pass mark (0.2 eV and 25%, with differences under 50% off and 85% right in sign). Trends between faces are barely tested. No measured case had a halogen, a precursor or a large ligand, or was on Mo or a compound.", "That check is of clean faces. Among spectators only two values were checked, water's binding among O on Ru and CO's barrier to burning among O on Rh (with 0.44 of a layer, against the measured 0.5), and the mean absolute error was 0.18 eV (20% of the mean size) in rev-vdW-DF2, 0.33 (37%) in r²SCAN+rVV10, 0.18 (21%) in optB88-vdW and 0.27 (30%) in RPBE. These are too few for a pass.", "A lower arrangement may exist. A fragment that is no step's reactant has seldom had such a start.", "Of 161 random states and tops on covered faces, a search twice as long from another seed found one lower by over 0.1 eV for 29 (18%), by 1.12 eV at most, and only a higher one for 25. It found one for 1 of the 2 that had none.", "In 14 random cases with no spin in the narrower cells, VASP's r²SCAN+rVV10 gave the saddles' heights over their two ends within 0.008 eV of this program's on average (1.0% of their mean size), and 0.04 eV at worst."], "search": "The learned potential PET-MAD relaxed 73 starts, and then 32 changes to the lowest. Some were set aside, as it broke up (21 starts); it bonded to a spectator (1 start). Another learned potential relaxed the lowest again. DFT relaxed 3 of the proposed structures.", "reaction": "SiH4(g) → SiH3* + 0.5 H2(g)", "its_energy_eV": {"covered": {"rev-vdW-DF2": -1.94, "r²SCAN+rVV10": -2.24, "optB88-vdW": -1.77, "RPBE": -1.06, "range": "1.18 eV, 67% of their mean size (0.47 eV without RPBE)", "signs": "agree"}, "clean": {"rev-vdW-DF2": -2.11, "r²SCAN+rVV10": -2.36, "optB88-vdW": -1.95, "RPBE": -1.61}}, "rise_from_the_clean_face_eV": {"rev-vdW-DF2": 0.17, "r²SCAN+rVV10": 0.12, "optB88-vdW": 0.18, "RPBE": 0.55, "range": "0.43 eV, 169% of their mean size (0.06 eV without RPBE)", "signs": "agree"}, "in_rev-vdW-DF2": {"bonded": "Si to 3 Mo; H to 1 Mo (×2)", "bonded_on_the_clean_face": "Si to 3 Mo; H to 1 Mo (×2)", "bonds_to_the_slab_Å": {"Si1–Mo(s)": [2.5, 2.5, 2.59], "H3–Mo(s)": [1.83], "H4–Mo(s)": [1.83]}, "own_bonds_Å": {"Si1–H2": 1.5, "Si1–H3": 1.77, "Si1–H4": 1.74}, "bader_charge_e": -0.64, "bader_charges_e": {"Si1": 1.01, "H2": -0.64, "H3": -0.5, "H4": -0.52}, "work_function_eV": {"the_layer_alone": 3.5, "with_it": 3.52}, "wavenumbers_cm-1": "119 226 314 337 383 476 622 879 967 1545 1549 2074", "to_the_nearest_spectators_Å": ["H3–H(l) 2.23", "H4–H(l) 2.26", "H4–H(l) 2.66"], "structure_Å": "Si1 0.00 0.00 1.82; H2 0.08 -0.06 3.32; H3 -0.27 -1.74 1.74; H4 1.51 0.86 1.74; Mo(s) 1.26 1.04 -0.07; Mo(s) -0.57 -1.55 -0.05; Mo(s) -1.56 1.05 0.03; H(l) 0.77 -3.21 3.06; H(l) 3.34 0.72 3.05; H(l) 1.93 3.32 2.65"}, "notes": ["Some of the clean face's values are from a cell of another width."], "doubts": ["Some of these results are doubtful; see the notes after them."], "notes_on_the_results": {"doubts": ["In rev-vdW-DF2 2 of 3 starts of SiH3* didn't stay as they were. The lowest of those became SiH2* + H*, 0.51 eV below the given state, which may be short-lived."]}, "run_times": ["a search for a fragment's layers with the learned potential PET-MAD (226 atoms): 4,236 s on 16 vCPUs (AMD EPYC).", "anneals by molecular dynamics, and relaxations with a learned potential, and not DFT (170 atoms): 142 s on one shared H100.", "relaxations with a learned potential, and not DFT, 2 runs (170 to 174 atoms): 2 s each on one shared H100.", "rev-vdW-DF2 relaxation of a slab in our DFT code, 7 runs (170 to 174 atoms): 277 to 1,329 s each on 16 vCPUs (AMD EPYC, Intel Xeon).", "a run of our DFT code that needed more memory, 2 runs (170 to 174 atoms): 297 to 909 s each on 16 vCPUs (AMD EPYC, Intel Xeon).", "rev-vdW-DF2 single point on a slab in our DFT code, with a search for lower electronic states, 2 runs (170 to 174 atoms): 303 to 366 s each on 32 vCPUs (AMD EPYC, Intel Xeon).", "a search for a fragment's poses with the learned potential PET-MAD (104 atoms): 126 s on 16 vCPUs (Intel Xeon).", "a search for a fragment's poses among spectators with the learned potential PET-MAD (174 atoms): 767 s on 16 vCPUs (AMD EPYC).", "r²SCAN+rVV10 single point on a slab in our DFT code, with a search for lower electronic states, 2 runs (170 to 174 atoms): 345 to 426 s each on 16 vCPUs (AMD EPYC).", "optB88-vdW single point on a slab in our DFT code, with a search for lower electronic states, 2 runs (170 to 174 atoms): 108 to 443 s each on 16 vCPUs (AMD EPYC, Intel Xeon).", "RPBE single point on a slab in our DFT code, with a search for lower electronic states, 2 runs (170 to 174 atoms): 91 to 95 s each on 16 vCPUs (AMD EPYC).", "rev-vdW-DF2 single point on a slab in our DFT code, with a search for lower electronic states (170 atoms): 82 s on 16 vCPUs (AMD EPYC).", "rev-vdW-DF2 force constants of an adsorbate by finite differences in our DFT code (174 atoms): 684 s on 16 vCPUs (AMD EPYC)."]}